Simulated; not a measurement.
{"formula": "BiSb3Te6", "space_group": "R3m", "property": "Mössbauer parameters", "of": {"nucleus": "121Sb"}, "method": {"name": "r²SCAN+rVV10", "program": "dft", "known_error": "In our tests its isomer shifts missed 16 measured ones by 0.5 mm/s on average, and its quadrupole couplings missed 83 measured ones of various elements, three of them Sb's, by 10% in the median."}, "notes": ["The parameters are for atoms at rest. The coupling is eQVzz, for a tabulated quadrupole moment Q of −543 mb (Stone, IAEA, INDC(NDS)-0833, 2021). A site's number counts its element's sites in the structure's order.", "The isomer shift is against InSb, from the density at the nucleus by a straight line that is fitted to measured shifts. In our tests that line put InSb itself at +0.47 mm/s, and not at zero. How well it ranks similar crystals hasn't been tested.", "Spin–orbit coupling is left out, which can move the gradients at and beside Bi, Sb and Te. In our tests it moved some heavy elements' by next to nothing, and Bi's in Bi₂Se₃ by over half.", "The remaining notes are on the crystal's structure and ground state.", "The ground state's two gaps alone don't show whether spin–orbit coupling has inverted the bands.", "Without spin–orbit coupling, the gap in r²SCAN+rVV10 of a compound of Pb, Bi or Po can be far wider than the real one, as it is in PbTe and Bi₂Te₃.", "With spin–orbit coupling a gap in r²SCAN+rVV10 is usually too narrow, unless the bands are inverted, so it needn't be nearer the real one than the gap without."], "values": {"sites": {"Sb1": {"isomer_shift_mm_per_s": -6.15, "quadrupole_coupling_mm_per_s": -0.21, "Vzz_1e21_V_per_m2": 0.48, "asymmetry": 0, "Vzz_axis": "along c"}, "Sb2": {"isomer_shift_mm_per_s": -6.16, "quadrupole_coupling_mm_per_s": -0.27, "Vzz_1e21_V_per_m2": 0.62, "asymmetry": 0, "Vzz_axis": "along c"}, "Sb3": {"isomer_shift_mm_per_s": -6.27, "quadrupole_coupling_mm_per_s": -0.33, "Vzz_1e21_V_per_m2": 0.76, "asymmetry": 0, "Vzz_axis": "along c"}}, "mean_isomer_shift_mm_per_s": -6.19}, "structure": {"cell": {"a": 4.309, "c": 62.289}, "sites": [["Bi", "3a", 0, 0, 0], ["Sb", "3a", 0, 0, 0.1035], ["Sb", "3a", 0, 0, 0.5], ["Sb", "3a", 0, 0, 0.6017], ["Te", "3a", 0, 0, 0.1937], ["Te", "3a", 0, 0, 0.2999], ["Te", "3a", 0, 0, 0.4098], ["Te", "3a", 0, 0, 0.6949], ["Te", "3a", 0, 0, 0.8017], ["Te", "3a", 0, 0, 0.9081]], "relaxed_in": "r²SCAN+rVV10", "starting_structure": "a calculated one from the Materials Project"}, "ground_state": {"method": "r²SCAN+rVV10", "program": "dft", "energy_above_hull_meV_per_atom": 0, "magnetic_order": "none"}, "notes_on_the_results": {"notes": ["By Löwdin's projections, Sb1's valence shell holds 1.93 s and 2.75 p electrons, of which the p orbital along the axis of Vzz holds 0.91 electrons, and the two across it 0.92 each on average; Sb2's valence shell holds 1.93 s and 2.75 p electrons, of which the p orbital along the axis of Vzz holds 0.91 electrons, and the two across it 0.92 each on average; Sb3's valence shell holds 1.93 s and 2.74 p electrons, of which the p orbital along the axis of Vzz holds 0.91 electrons, and the two across it 0.92 each on average. These counts move charge from anions to cations, so they compare only between sites with like neighbours, and to about 0.03 electron. So small an imbalance says little about the gradient. In a few test crystals an s electron was worth about −19 mm/s of shift, and a p electron +1."]}, "run_times": {"this_property": ["r²SCAN+rVV10 single point with electric field gradients (10 atoms, 169 k-points): 54 s on 4 vCPUs (Intel Xeon).", "r²SCAN+rVV10 single point (10 atoms, 169 k-points): 77 s on 4 vCPUs (Intel Xeon).", "Together these used 8.7 vCPU-minutes."]}}